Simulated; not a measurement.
{"formula": "MgCu2Ga4", "space_group": "C2/m", "property": "optical response and colour of a metal", "method": {"name": "r²SCAN", "program": "dft", "known_error": "In our tests on 21 metals, its reflectance near 633 nm missed the measured one by 4 percentage points in the median, but by 19 to 28 in copper, TiN and AuAl₂, and in an earlier test by 38 in VN."}, "notes": ["The spectrum is that of independent particles, without local fields or spin–orbit coupling. The free electrons' damping isn't calculated, but taken as 0.1 eV. The transitions between bands are smeared by 0.1 eV, and their lifetimes, which would smooth peaks and dips, are left out.", "A reflectance is a flat surface's at normal incidence, and the colour is that of its mirror reflection in daylight. They and ε are means over polarisations. The film is free-standing and has that mean ε, and the sunlight is AM1.5G. The sphere is far smaller than the wavelength, and a value for a range is a mean over photon energy.", "r²SCAN puts the filled d bands of Cu too high, so any transitions from them begin too low, in a true metal by some tenths of an eV.", "The lowest plasmon is taken as the first energy at which ε₁ rises through zero with an ε₂ under 2, or under 5 if that zero is sharp. The strongest peak of energy loss can lie far higher. Over 8 eV ε₁ often grazes zero, so the plasmon can be many eV wide, and another zero could have counted. Its energy hasn't been tested against measurement."], "values": {"unscreened_plasma_energy_of_free_electrons_eV": 6.9, "least_unscreened_plasma_energy_over_polarisations_eV": 6.01, "polarisation_of_plasmon_and_onset": "in the direction in which the crystal conducts best", "lowest_plasmon_eV": 13.83, "interband_onset_eV": null, "reflectance_percent": {"450 nm": 75, "550 nm": 76, "633 nm": 75, "650 nm": 75}, "permittivity_at_633_nm": {"ε1": -23, "ε2": 35}, "interband_ε2": {"0.5 eV": 84, "0.75 eV": 67, "1 eV": 57, "1.25 eV": 52, "1.5 eV": 45, "2 eV": 33, "3 eV": 13, "5 eV": 5.0}, "plasmonic_quality_−ε1/ε2_at_633_nm": 0.66, "colour_CIELAB": {"L*": 90, "a*": -1, "b*": 0, "C*": 1}, "sunlight_absorbed_by_an_opaque_piece_percent": 24, "daylight_through_a_10_nm_film_percent": 12, "width_of_hyperbolic_range_eV": 0.0, "absorption_of_a_small_sphere_in_water_um2_per_um3": {"400 to 700 nm": 7.9, "700 to 1350 nm": 2.4}, "mean_interband_ε2_from_800_to_2500_nm": 60}, "structure": {"cell": {"a": 8.352, "b": 6.234, "c": 4.869, "beta": 119.05}, "sites": [["Mg", "2a", 0, 0, 0], ["Cu", "4i", 0.4519, 0, 0.7053], ["Ga", "8j", 0.1871, 0.2064, 0.7057]], "relaxed_in": "r²SCAN", "starting_structure": "a calculated one from the Alexandria database"}, "ground_state": {"method": "r²SCAN", "program": "dft", "energy_above_hull_meV_per_atom": 130, "magnetic_order": "none"}, "notes_on_the_results": {"notes": ["The free electrons' plasma energy is 6.90 eV (8.1 at 53° from a, 6.5 along b and 6.0 at 24° from c). The plasmon is given for light polarised in the direction in which the crystal conducts best. With the transitions between bands, the lowest plasmon lies at 13.83 eV, where that polarisation's ε₁ rises through zero and ε₂, with the free electrons' part, is 0.35.", "For light polarised in the direction in which the crystal conducts best, the ε₂ of the transitions between bands is already over 1 at 0.3 eV, the lowest energy that is looked at, so no onset is given. A clear window, in which it stays under 1 just above the plasmon, is looked for only where the plasmon lies under 5 eV.", "At 633 nm, depending on the polarisation, the reflectance runs from 70 to 79%, a contrast of 9 points.", "The absorption of a small sphere of it in water has no strong, clear peak between 0.5 and 5 eV, but rises to 79 μm² per μm³ by 5 eV. The sphere's plasmon needs ε₁ near −3.5 and a small ε₂."]}, "run_times": {"this_property": ["r²SCAN single point with independent-particle optics (7 atoms, 576 k-points, 86 bands, k·p interpolation between the k-points): 2.6 min on 4 vCPUs (Intel Xeon)."]}}